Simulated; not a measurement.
{"formula": "LiCrS2", "space_group": "P-3m1", "property": "lattice thermal conductivity", "of": {"temperature_K": 300}, "method": {"name": "the phonons' Boltzmann equation with three-phonon, four-phonon and isotope scattering but none by spins, and wave-like tunnelling between branches, on forces from r²SCAN", "program": "The DFT code, phono3py 4.13 and FourPhonon 1.3, with our own scripts for the force constants", "known_error": "In our test of r²SCAN near 300 K on 44 crystals that are bonded in three dimensions, it lay typically 13% above single crystals' measured values and 50% above polycrystals', and one in ten was off by a factor of 2. None of those was a metal or a magnet, or held hydrogen."}, "notes": ["The conductivity is a mean over directions, for the perfect lattice as it is at 0 K, whether or not that survives to this temperature.", "The force constants were fitted to the forces in 40 randomly displaced supercells, with Born charges found by perturbation theory with PBEsol+U, on the crystal as relaxed in that, with a U of 2.8 eV on Cr.", "The strongest bonds set the cubic forces' share, which says little of a loosely held atom.", "The carriers' medians are weighted by the heat that each mode carries, and that of the free path needn't be the product of the other two. These medians follow whichever modes still carry the heat, so more scattering can raise them.", "The carriers' speed along a direction is only its part that way, and the figures that name no direction are of the mean.", "Branches are counted from the lowest at each wavevector.", "The phonons' mesh has 3,971 wavevectors, and a listed mode's share of the heat is that of all its equivalent wavevectors together. The modes nearest Γ also stand for the longer waves that the mesh misses, so their shares, and those of the lowest frequencies, depend on the mesh.", "Tunnelling between branches is in the conductivity, and is left out of the shares of the heat and of the medians.", "The grains' walls are taken to scatter every phonon. The values by axis within one grain include tunnelling.", "The crystal is taken as perfectly ordered, and any mixing of its elements on one kind of site, as in a solid solution, would usually lower the conductivity, and greatly if their masses differ widely.", "The heat capacity and the diffusivity too are the vibrations' alone.", "Wavevectors q are in the reciprocal axes of the conventional cell.", "The remaining notes are on the crystal's structure and ground state.", "r²SCAN can choose the wrong magnetic order, or give one to a crystal that really has none."], "caution": "The crystal's structure or ground state is in some doubt; see the notes after the results.", "structure": {"cell": {"a": 3.479, "c": 6.01}, "sites": [["Li", "1a", 0, 0, 0], ["Cr", "1b", 0, 0, 0.5], ["S", "2d", "1/3", "2/3", 0.2762]], "relaxed_in": "r²SCAN", "starting_structure": "a measured one from the Crystallography Open Database"}, "values": {"conductivity_W_per_m_K": 10, "conductivity_by_axis_W_per_m_K": {"a": 14, "b": 14, "c": 2.7}, "isotopically_pure_conductivity_W_per_m_K": 10, "conductivity_in_100_nm_grains_W_per_m_K": 7.5, "conductivity_by_axis_within_one_100_nm_grain_W_per_m_K": {"a": 10, "b": 10, "c": 2.0}, "frequency_below_which_heat_is_carried_in_100_nm_grains_cm-1": {"50%": 141, "90%": 249}, "percent_of_heat_by_the_lowest_three_branches_in_100_nm_grains": 86, "lattice_thermal_diffusivity_mm2_per_s": 4.3, "isochoric_heat_capacity_MJ_per_m3_K": 2.31, "heat_carriers": {"median_free_path_nm": 21, "median_speed_km_per_s": 3.5, "median_lifetime_ps": 6.5, "percent_of_heat_capacity_that_carries_half_the_heat": 3.3}, "heat_carriers_along_the_best_direction": {"median_speed_km_per_s": 3.0, "median_lifetime_ps": 6.6, "percent_of_heat_capacity_that_carries_half_the_heat": 2.1}, "heat_carriers_along_the_worst_direction": {"median_speed_km_per_s": 1.7, "median_lifetime_ps": 5.3, "percent_of_heat_capacity_that_carries_half_the_heat": 0.78}, "frequency_below_which_heat_is_carried_cm-1": {"50%": 131, "90%": 206}, "percent_of_heat_by_frequency_cm-1": {"0 to 50": 16, "50 to 100": 17, "100 to 150": 30, "150 to 200": 26, "200 to 250": 3, "250 to 300": 4, "over 300": 4}, "percent_of_heat_by_branch": {"1": 16, "2": 41, "3": 33, "4": 2, "5": 2, "6": 0, "7 to 12": 6}, "modes_that_carry_the_most_heat": [{"branch": 3, "at": "q = (1/19, 0, 0)", "equivalent_wavevectors": 6, "frequency_cm-1": 42, "speed_km_per_s": 7.1, "lifetime_ps": 50, "percent_of_heat": 4.7}, {"branch": 2, "at": "q = (1/19, 0, 0)", "equivalent_wavevectors": 6, "frequency_cm-1": 25, "speed_km_per_s": 4.2, "lifetime_ps": 98, "percent_of_heat": 3.3}, {"branch": 3, "at": "q = (1/19, 1/19, 0)", "equivalent_wavevectors": 6, "frequency_cm-1": 71, "speed_km_per_s": 6.6, "lifetime_ps": 21, "percent_of_heat": 1.2}, {"branch": 3, "at": "q = (2/19, 1/19, 0)", "equivalent_wavevectors": 12, "frequency_cm-1": 105, "speed_km_per_s": 6.1, "lifetime_ps": 13, "percent_of_heat": 1.1}, {"branch": 3, "at": "q = (2/19, 0, 0)", "equivalent_wavevectors": 6, "frequency_cm-1": 82, "speed_km_per_s": 6.6, "lifetime_ps": 18, "percent_of_heat": 1.0}, {"branch": 2, "at": "q = (2/19, 1/19, 0)", "equivalent_wavevectors": 12, "frequency_cm-1": 67, "speed_km_per_s": 4.4, "lifetime_ps": 20, "percent_of_heat": 0.9}, {"branch": 2, "at": "q = (1/19, 1/19, 0)", "equivalent_wavevectors": 6, "frequency_cm-1": 44, "speed_km_per_s": 4.4, "lifetime_ps": 30, "percent_of_heat": 0.8}, {"branch": 2, "at": "q = (0, 1/19, 1/11)", "equivalent_wavevectors": 6, "frequency_cm-1": 31, "speed_km_per_s": 4.1, "lifetime_ps": 31, "percent_of_heat": 0.8}], "heat_capacity_weighted_anharmonic_linewidth_percent_of_frequency": 2.0, "cubic_forces_at_classical_thermal_displacements_percent_of_harmonic": 16, "four_phonon_percent_of_heat_carrying_phonons_scattering": 15, "tunnelling_percent_of_conductivity": 2}, "ground_state": {"method": "r²SCAN", "program": "dft", "energy_above_hull_meV_per_atom": 0, "magnetic_order": "antiferromagnetic"}, "notes_on_the_results": {"notes": ["The forces are those of the antiferromagnetic state that was calculated, at 0 K. Its spins then have less symmetry than the crystal, so the fit averages the force constants over their domains, and misses the harmonic forces by 5.8%. Heat that the spins carry is left out, and so is their scattering of phonons. That scattering would lower the lattice's part, above all where the spins are disordered. In our test at 300 K, MnF₂, MnO and MnTe, and NiO and Fe₂O₃ with a U, came out at 0.7 to 1.4 times their measured conductivities, but Cr₂O₃ at 3.4 times.", "The conductivity would be 23% higher without four-phonon scattering, and unchanged in the relaxation-time approximation.", "Our own correction for the longest sound waves, which phono3py's mesh samples poorly, gives 6% of the conductivity.", "By the fitted force constants, the lowest optical mode at Γ is 191 cm⁻¹, moving the atoms mostly perpendicular to c, with 89% of its kinetic energy on Li and 11% on Cr; and the lowest mode of the waves that double the cell, at A, is 61 cm⁻¹, moving the atoms mostly perpendicular to c, with 50% of its kinetic energy on Cr and 50% on S. A mode can be low because its atoms are heavy, so these shares needn't show which atom is held most loosely.", "A separate calculation of its harmonic spectrum, by frozen waves, found no imaginary mode at its own wavevectors.", "The remaining notes are on the crystal's structure and ground state.", "In its magnetic order, a distortion strains the crystal by up to 0.5% and shifts atoms by up to 0.03 Å, which is averaged out in the structure that is given.", "Without a U, the gap in r²SCAN of a compound with moments on an open d shell can be several times too narrow."]}, "run_times": {"this_property": ["Drawing of randomly displaced supercells: 1 s on 4 vCPUs (Intel Xeon).", "r²SCAN single point, 44 runs (spin-polarised): from 12 s (64 atoms, 5 k-points) to 65 s (80 atoms, 18 k-points) on 16 vCPUs, summing to 20 min.", "PBEsol+U single point (16 atoms, 48 k-points, spin-polarised): 12 s on 4 vCPUs (AMD EPYC).", "PBEsol+U single point (16 atoms, 180 k-points, spin-polarised): 11 s on 16 vCPUs (AMD EPYC).", "PBEsol+U relaxation (16 atoms, 48 k-points, spin-polarised, 6 steps): 11 s on 16 vCPUs (AMD EPYC).", "PBEsol+U single point with band energies, 3 runs (16 atoms, 180 k-points, spin-polarised): from 11 s (bands at 9 k-points) to 16 s (bands at 99 k-points) on 16 vCPUs (AMD EPYC), summing to 41 s.", "PBEsol+U DFPT permittivity and Born charges with their ground state (16 atoms, 72 k-points, 320-point k-mesh for the field's response in a reduced basis, 384-point k-mesh for the sum of the electric susceptibility, spin-polarised): 6.4 min on 16 vCPUs (AMD EPYC).", "phono3py and FourPhonon, phonon Boltzmann transport with three-phonon scattering and randomly sampled four-phonon processes, after a fit of force constants to given forces (4 atoms, 3,971 three-phonon q-points): 4.2 min on 16 vCPUs (Intel Xeon).", "Together these used 8.5 vCPU-hours."]}}